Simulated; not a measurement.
{"title": "First ligand exchange, on hydroxylated α-Al₂O₃(0001), with 15.3 bridging OH per nm²: Sb(NMe₂)₃ binds at O–H and loses NMe₂ as HNMe₂", "sort": "first ligand exchange", "process": "Steps of this sort occur in a precursor's half-cycle of atomic layer deposition. These molecules and this surface are one of many combinations that were calculated for comparison, and need not be a working process.", "equation": "O–H* + Sb(NMe₂)₃ → O–Sb(NMe₂)₂* + HNMe₂", "notation": "A star marks what is bound to the surface. NMe₂ is dimethylamido.", "surface": "hydroxylated α-Al₂O₃(0001), with 15.3 bridging OH per nm²", "molecules": ["Sb(NMe₂)₃, tris(dimethylamido)antimony", "HNMe₂, dimethylamine"], "series": [{"series": "on several surfaces: Sb(NMe₂)₃ binds at X–H and loses NMe₂ as HNMe₂", "what_changes": "the surface", "here": "hydroxylated α-Al₂O₃(0001), with 15.3 bridging OH per nm²"}, {"series": "on hydroxylated α-Al₂O₃(0001), with 15.3 bridging OH per nm²: M(NMe₂)₃ binds at O–H and loses NMe₂ as HNMe₂", "what_changes": "the central atom M", "here": "Sb"}, {"series": "on hydroxylated α-Al₂O₃(0001), with 15.3 bridging OH per nm²: SbL₃ binds at O–H and loses L as HL", "what_changes": "the ligand L", "here": "NMe₂"}], "method": {"slab": "The slab was cut from the bulk crystal, with 4 Al–O₃–Al layers, of which the lowest is held. Each outer Al was replaced by three H. Its back is bare and relaxed. The cell has r²SCAN+rVV10's own lattice constants. For this record DFT relaxed all but the 35 held atoms of the slab's 154 (Al₄₉H₂₁O₈₄), in a periodic cell of 12.58 by 12.58 Å at 120° (1.37 nm²) that is 27.5 Å high.", "dft": "Plane-wave PAW DFT in our DFT code, with a cutoff of 540 eV (around which the plane waves fade out), the Γ point alone, Gaussian smearing of 0.01 eV and a dipole correction. Each gas is one molecule in a box, at the same cutoff. Structures were converged on r²SCAN+rVV10's own forces, to 0.03 eV/Å unless a doubt says otherwise, by our optimiser, in which a learned potential only chooses the next point. Each energy is then a single point with a search for lower electronic states, magnetic ones included. The values in HSE06-D3(BJ), rev-vdW-DF2, RPBE and ωB97M-V are such single points on r²SCAN+rVV10's structures, and not those methods' own minima or saddles. RPBE has no dispersion term, so can put a state that dispersion binds, as it does a large adsorbed molecule, far too high.", "search": "Paths were searched with the potential PET-MAD (PET-MAD-S 1.6, learned from r²SCAN without spin), with D3(BJ) added. From 28 choices of reacting atoms it relaxed 160 poses with the bonds half made, tried to climb from 32 of them to saddles, and drove the bonds from 20 other starts, and found 34 paths, repeats included. The choices were of these sorts: at an OH bonded to two Al, with that group's own hydrogen; at an OH bonded to two Al, with the proton of a neighbour, an OH bonded to two Al; at an OH bonded to two Al, with that group's own hydrogen, from a start that also touches an OH bonded to two Al. A second learned potential made 192 further searches for saddles and relaxed 200 poses of the adsorbed gas. The path that is given began as the second potential's proposal. 9 of the lowest paths were then tried in DFT. The record gives one that runs downhill from the gas if there is one, and otherwise the lowest, preferring those without side reactions. Each saddle has a negative curvature in DFT, and was followed down on both sides. A lower path, or another reaction altogether, may exist. Any barrier between the gas and the path's start wasn't searched for in DFT.", "zero_point_terms": "They are harmonic, from the vibrations of 19 atoms at and around the reacting bonds, with all the others held. Each is for r²SCAN+rVV10's own states, and needn't suit a method whose value is between others. None is given for a value whose free molecule isn't wholly among those atoms.", "warnings": "The optimiser's points go through the program's interface for dynamics, which can warn of a trajectory's energy whenever the search jumps to an unrelated structure. A real change of electronic state at a given structure shows against its single point, and is then listed as a doubt."}, "known_errors": ["This sort of step missed our check against measurements. Against 4 measured apparent activation energies, of silanes with silica's OH and of water with Al–CH₃, with zero-point terms added, r²SCAN+rVV10 was off by 0.27 eV on average (31% of their mean size), and too low in 2. On the same structures the error was 0.26 eV (30%) in HSE06-D3(BJ), 0.28 eV (33%) in rev-vdW-DF2, 0.48 eV (56%) in RPBE. Of 5 differences over 0.3 eV between those cases, r²SCAN+rVV10 had the right sign in 3, and was off by 0.45 eV (55%) on average. One reference was measured in supercritical CO₂, and one is our slope through two measured rates. No barrier of a metal precursor, or on a nitride, was checked. As a rough test of energies, one molecule's ligand exchanges in r²SCAN+rVV10 released this share of a whole cycle's measured heat, which includes the film's condensation: 72% for Al₂O₃.", "In 97 random steps of this kind, searched with one potential, a second search with twice the tries found a path more than 0.1 eV lower, or one with no barrier, in 16, where barriers averaged 0.9 eV. Three slower ones hadn't ended, and neither search can find a mechanism that wasn't among its routes.", "On our structures, mostly of non-metals, VASP's single points repeated 133 of r²SCAN+rVV10's barriers to 0.008 eV on average (1% of their mean size), and 159 reaction energies to 0.012 eV (1%). A finer k-mesh moved such values by under 0.01 eV on average (under 1%), and by 0.17 eV at most.", "Energies are electronic ones, extrapolated to no smearing, with no zero-point, thermal or entropy terms and no spin–orbit coupling. They hold for this slab and coverage, and the slab's size wasn't varied for this case."], "doubts": ["Some of these results are doubtful; see the notes after them."], "reacting_bonds": {"site_and_mechanism": "at an OH bonded to two Al, with that group's own hydrogen, from a start that also touches an OH bonded to two Al (as the search began, since a pair that it drew together doesn't meet on the path)", "bonds_to_form": ["H140–N157", "Sb155–O119"], "bonds_to_break": ["O119–H140"], "pairs_that_the_search_drew_together": ["Sb155–O127"], "bonds_free_to_break_or_stay": ["Sb155–N157"]}, "outcome": "One saddle was found on the path.", "values": [{"quantity": "barrier", "definition": "The energy of the saddle less that of the adsorbed complex. The path itself starts 0.10 eV above the latter, and no barrier between those two was calculated.", "eV": {"r²SCAN+rVV10": 0.73, "HSE06-D3(BJ)": 0.74, "rev-vdW-DF2": 0.63, "RPBE": 1.05, "ωB97M-V": 0.81}, "agreement": "The slab's 4 methods with dispersion span 0.18 eV, or 25% of r²SCAN+rVV10's value.", "zero_point_term_to_add_eV": {"r²SCAN+rVV10": -0.02}}, {"quantity": "saddle's energy from the gas", "definition": "The energy of the saddle less that of the reactants apart. It's negative where the saddle lies below the gas's level.", "eV": {"r²SCAN+rVV10": -0.12, "HSE06-D3(BJ)": -0.26, "rev-vdW-DF2": -0.11, "RPBE": 1.56, "ωB97M-V": -0.14}, "agreement": "The slab's 4 methods with dispersion agree on the sign, and span 0.15 eV, or 125% of r²SCAN+rVV10's value. RPBE, without dispersion, has the opposite sign to r²SCAN+rVV10."}, {"quantity": "reverse barrier", "definition": "The energy of the saddle less that of the path's end.", "eV": {"r²SCAN+rVV10": 0.43, "HSE06-D3(BJ)": 0.44, "rev-vdW-DF2": 0.39, "RPBE": 0.28, "ωB97M-V": 0.39}, "agreement": "The slab's 4 methods with dispersion span 0.05 eV, or 12% of r²SCAN+rVV10's value.", "zero_point_term_to_add_eV": {"r²SCAN+rVV10": -0.09}}, {"quantity": "largest rise", "definition": "Each method's own largest rise from one state to a later one, between the reactants and the products, among the states that it calculated. In r²SCAN+rVV10 it's from the adsorbed complex to the saddle.", "eV": {"r²SCAN+rVV10": 0.73, "HSE06-D3(BJ)": 0.74, "rev-vdW-DF2": 0.63, "RPBE": 1.56, "ωB97M-V": 0.81}, "agreement": "The slab's 4 methods with dispersion span 0.18 eV, or 25% of r²SCAN+rVV10's value.", "zero_point_term_to_add_eV": {"r²SCAN+rVV10": -0.02}}, {"quantity": "adsorption energy", "definition": "The energy of the adsorbed complex less that of the reactants apart. It's negative where the gas binds, before it reacts. Only places near the reacting sites were searched.", "eV": {"r²SCAN+rVV10": -0.85, "HSE06-D3(BJ)": -1.0, "rev-vdW-DF2": -0.74, "RPBE": 0.51, "ωB97M-V": -0.95}, "agreement": "The slab's 4 methods with dispersion agree on the sign, and span 0.26 eV, or 31% of r²SCAN+rVV10's value. RPBE, without dispersion, has the opposite sign to r²SCAN+rVV10."}, {"quantity": "reaction energy", "definition": "The energy of the products apart less that of the reactants apart. It's negative where the step releases energy. The surface after was relaxed from this path's end, and may not be in its lowest form.", "eV": {"r²SCAN+rVV10": -0.94, "HSE06-D3(BJ)": -1.15, "rev-vdW-DF2": -0.87, "RPBE": 0.18, "ωB97M-V": -1.01}, "agreement": "The slab's 4 methods with dispersion agree on the sign, and span 0.28 eV, or 30% of r²SCAN+rVV10's value. RPBE, without dispersion, has the opposite sign to r²SCAN+rVV10."}, {"quantity": "reaction energy to the lowest product found", "definition": "The same equation's energy, to the lowest product of a separate search over sites and conformers, which a learned potential proposed and DFT relaxed. No path to that product was calculated. This case's series take this value. Its route or site, before it relaxed: at an OH bonded to two Al, with that group's own hydrogen, from a start that also touches an OH bonded to two Al. In it O114 is bonded to H135, Al110 and Al100; O121 is bonded to Al107, Sb155 and Al100; Sb155 is bonded to O121, N166 and N175.", "eV": {"r²SCAN+rVV10": -1.07, "HSE06-D3(BJ)": -1.31, "rev-vdW-DF2": -1.0, "RPBE": 0.02, "ωB97M-V": -1.15}, "agreement": "The slab's 4 methods with dispersion agree on the sign, and span 0.31 eV, or 29% of r²SCAN+rVV10's value."}, {"quantity": "reaction energy before anything leaves", "definition": "The energy of the path's end less that of the reactants apart.", "eV": {"r²SCAN+rVV10": -0.55, "HSE06-D3(BJ)": -0.7, "rev-vdW-DF2": -0.5, "RPBE": 1.27, "ωB97M-V": -0.53}, "agreement": "The slab's 4 methods with dispersion agree on the sign, and span 0.20 eV, or 36% of r²SCAN+rVV10's value. RPBE, without dispersion, has the opposite sign to r²SCAN+rVV10."}, {"quantity": "desorption energy of what leaves", "definition": "The energy of the products apart less that of the path's end. It includes the surface's relaxation afterwards, and no barrier to it was searched for.", "eV": {"r²SCAN+rVV10": -0.39, "HSE06-D3(BJ)": -0.46, "rev-vdW-DF2": -0.36, "RPBE": -1.09, "ωB97M-V": -0.48}, "agreement": "The slab's 4 methods with dispersion agree on the sign, and span 0.12 eV, or 31% of r²SCAN+rVV10's value. RPBE, without dispersion, has the same sign as r²SCAN+rVV10.", "zero_point_term_to_add_eV": {"r²SCAN+rVV10": -0.09}}], "rate_constants": {"about": "log₁₀ of rates in s⁻¹ over one saddle at one site, by harmonic transition-state theory. Each takes its method's energies, and r²SCAN+rVV10's quantum vibrations of the atoms that the zero-point terms cover, with those under 50 cm⁻¹ raised to that. The spread is that of the methods with dispersion. It isn't the whole error, since tunnelling, other paths, anharmonic motion and the other atoms' entropy are left out. None is given where a barrier is too low for the theory, or from a molecule that the method binds by under 3kT. They haven't been checked against measurements, and aren't rates of growth or etching.", "tables": [{"of": "From the adsorbed complex over the saddle. The molecule can desorb instead, so this doesn't rank gases by how readily they react.", "rates": [{"celsius": 100, "log10_per_second": {"r²SCAN+rVV10": 2.1, "HSE06-D3(BJ)": 2.0, "rev-vdW-DF2": 3.5, "RPBE": null, "ωB97M-V": 1.0}, "spread_in_decades": 2.5}, {"celsius": 200, "log10_per_second": {"r²SCAN+rVV10": 4.1, "HSE06-D3(BJ)": 4.0, "rev-vdW-DF2": 5.2, "RPBE": null, "ωB97M-V": 3.2}, "spread_in_decades": 2.0}, {"celsius": 300, "log10_per_second": {"r²SCAN+rVV10": 5.4, "HSE06-D3(BJ)": 5.3, "rev-vdW-DF2": 6.3, "RPBE": null, "ωB97M-V": 4.7}, "spread_in_decades": 1.6}, {"celsius": 400, "log10_per_second": {"r²SCAN+rVV10": 6.3, "HSE06-D3(BJ)": 6.2, "rev-vdW-DF2": 7.0, "RPBE": null, "ωB97M-V": 5.7}, "spread_in_decades": 1.3}]}]}, "states": {"about": "All of these are r²SCAN+rVV10's, unless a key names another method. An atom's number is its place in the cell, and a bonded neighbour is any atom within about 1.3 times the sum of the covalent radii, which at a saddle can be a mere contact. Energies count from the surface before the step, with any arriving gas far away. An imaginary wavenumber is from DFT's curvature along a direction that the optimiser's model gave, so its size is a lower limit. Stiff vibrations are the harmonic ones above 1300 cm⁻¹, of the atoms around the reacting bonds alone. A slab's gap and edges are those of the whole thin slab at its k-points, surface states and underside included, so they aren't the material's own. Where a molecule has no bound empty level, its LUMO is a state of its box. The dipole is the whole cell's, and is positive where its positive end is on top.", "in_order": [{"state": "the surface before the step", "is": "a minimum", "lengths_Å": {"O119–H140": 0.96}, "stiff_vibrations_per_cm": [3612, 3838], "bonded_neighbours_Å": {"O119": "H140 0.96, Al108 1.83, Al105 1.94", "O127": "H150 0.97, Al108 1.82, Al99 1.93", "H140": "O119 0.96"}, "bader_charges_e": {"O119": -1.43, "O127": -1.5, "H140": 0.57}, "gap_eV": {"r²SCAN+rVV10": 5.0, "HSE06-D3(BJ)": 5.69}, "band_edges_from_the_vacuum_eV": {"r²SCAN+rVV10": {"highest_filled": -5.57, "lowest_empty": -0.57}, "HSE06-D3(BJ)": {"highest_filled": -6.32, "lowest_empty": -0.63}}, "dipole_e_Å": 0.84}, {"state": "the arriving gas", "is": "a molecule of SbC₆H₁₈N₃", "lengths_Å": {"Sb155–N157": 2.03}, "bonded_neighbours_Å": {"Sb155": "N157 2.03, N166 2.03, N175 2.05", "N157": "C156 1.45, C158 1.45, Sb155 2.03"}, "bader_charges_e": {"Sb155": 1.58, "N157": -1.25}, "homo_lumo_gap_eV": {"r²SCAN+rVV10": 3.8, "HSE06-D3(BJ)": 4.56}}, {"state": "the adsorbed complex", "is": "a minimum off the path, the lowest that was found with the gas whole, which may lie at another site", "energy_eV": -0.85, "lengths_Å": {"Sb155–N157": 2.04, "N175–H142": 1.96, "N166–H140": 2.17}, "bonded_neighbours_Å": {"H140": "O119 0.97", "H142": "O122 0.97", "Sb155": "N157 2.04, N175 2.05, N166 2.08", "N157": "C156 1.44, C158 1.44, Sb155 2.04", "N166": "C165 1.46, C167 1.46, Sb155 2.08", "N175": "C176 1.46, C174 1.46, Sb155 2.05"}, "bader_charges_e": {"H140": 0.59, "H142": 0.59, "Sb155": 1.64, "N157": -1.27, "N166": -1.2, "N175": -1.25, "sum over the atoms from the gas": 0.05}, "gap_eV": {"r²SCAN+rVV10": 3.8, "HSE06-D3(BJ)": 4.48}, "dipole_e_Å": 1.0}, {"state": "the path's start", "is": "a minimum", "energy_eV": -0.75, "lengths_Å": {"H140–N157": 1.85, "Sb155–O119": 3.8, "O119–H140": 0.98, "Sb155–O127": 3.24, "Sb155–N157": 2.07}}, {"state": "the saddle", "is": "a saddle", "energy_eV": -0.12, "lengths_Å": {"H140–N157": 1.13, "Sb155–O119": 2.86, "O119–H140": 1.45, "Sb155–O127": 3.01, "Sb155–N157": 2.19}, "angles_deg": {"O119–H140–N157": 154, "Sb155–N157–H140": 88, "H140–O119–Sb155": 58, "N157–Sb155–O119": 58}, "imaginary_wavenumber_per_cm": 134, "bonded_neighbours_Å": {"O119": "Al108 1.77, Al105 1.87", "O127": "H150 0.97, Al108 1.83, Al99 1.94", "H140": "N157 1.13", "Sb155": "N166 2.05, N175 2.06, N157 2.19", "N157": "H140 1.13, C156 1.47, C158 1.47, Sb155 2.19"}, "bader_charges_e": {"O119": -1.58, "O127": -1.5, "H140": 0.56, "Sb155": 1.71, "N157": -1.2}, "gap_eV": {"r²SCAN+rVV10": 3.62, "HSE06-D3(BJ)": 4.42}, "dipole_e_Å": 1.24}, {"state": "the path's end", "is": "a minimum", "energy_eV": -0.55, "lengths_Å": {"H140–N157": 1.05, "Sb155–O119": 2.24, "O119–H140": 2.43, "Sb155–O127": 3.14, "Sb155–N157": 2.26}, "bonded_neighbours_Å": {"O119": "Al108 1.81, Al105 1.90, Sb155 2.24", "O127": "H150 0.97, Al108 1.82, Al99 1.94", "H140": "N157 1.05", "Sb155": "N175 2.08, N166 2.14, N157 2.26, O119 2.24, Al108 3.21", "N157": "H140 1.05, C158 1.47, C156 1.47, Sb155 2.26"}, "bader_charges_e": {"O119": -1.56, "O127": -1.5, "H140": 0.52, "Sb155": 1.75, "N157": -1.16}, "gap_eV": {"r²SCAN+rVV10": 3.42, "HSE06-D3(BJ)": 4.01}, "dipole_e_Å": 0.82}, {"state": "the surface after the step", "is": "a minimum", "lengths_Å": {"Sb155–O119": 1.96, "Sb155–O127": 3.27}, "stiff_vibrations_per_cm": [3599], "bonded_neighbours_Å": {"O119": "Al108 1.85, Al105 1.99, Sb155 1.96", "O127": "H150 0.97, Al108 1.82, Al99 1.95", "Sb155": "O119 1.96, N166 2.07, N175 2.09, Al108 3.17"}, "bader_charges_e": {"O119": -1.47, "O127": -1.5, "Sb155": 1.73}, "gap_eV": {"r²SCAN+rVV10": 4.36, "HSE06-D3(BJ)": 4.91}, "band_edges_from_the_vacuum_eV": {"r²SCAN+rVV10": {"highest_filled": -4.97, "lowest_empty": -0.61}, "HSE06-D3(BJ)": {"highest_filled": -5.61, "lowest_empty": -0.71}}, "dipole_e_Å": 1.03}, {"state": "the leaving gas", "is": "a molecule of C₂H₇N", "lengths_Å": {"H140–N157": 1.01}, "bonded_neighbours_Å": {"H140": "N157 1.01", "N157": "H140 1.01, C156 1.45, C158 1.45"}, "bader_charges_e": {"H140": 0.34, "N157": -1.03}, "homo_lumo_gap_eV": {"r²SCAN+rVV10": 5.15, "HSE06-D3(BJ)": 5.6}}]}, "structures": {"about": "Positions in Å of the reacting groups and the atoms that hold them, with the vacuum along +z. The slab is periodic in its plane, so two bonded atoms may be printed a cell apart. The minima and saddles are r²SCAN+rVV10's.", "the path's start": "Al99 -3.61 11.40 11.39; Al105 -2.69 6.78 11.42; Al108 -1.82 9.36 11.71; O119 -2.96 8.27 12.54; O127 -2.22 10.88 12.64; H140 -2.77 8.09 13.49; H150 -1.47 11.50 12.65; Sb155 -2.44 10.18 15.79; C156 -3.87 7.36 15.55; N157 -2.67 8.17 15.33; C158 -1.48 7.47 15.82; H159 -4.18 7.31 16.60; H160 -4.69 7.72 14.93; H161 -3.66 6.35 15.20; H162 -0.58 8.06 15.65; H163 -1.37 6.54 15.26; H164 -1.53 7.23 16.90; C165 -3.55 9.35 18.57; N166 -2.58 10.14 17.83; C167 -1.38 10.39 18.60; H168 -3.87 9.88 19.47; H169 -3.15 8.37 18.88; H170 -4.44 9.16 17.96; H171 -0.90 9.47 18.95; H172 -0.65 10.94 18.00; H173 -1.61 11.00 19.49; C174 -4.32 12.37 15.72; N175 -4.31 10.95 15.37; C176 -5.59 10.36 15.75; H177 -3.37 12.85 15.47; H178 -4.49 12.54 16.79; H179 -5.11 12.88 15.16; H180 -5.63 9.30 15.50; H181 -6.39 10.87 15.19; H182 -5.81 10.48 16.82", "the saddle": "Al99 -3.60 11.41 11.38; Al105 -2.70 6.82 11.47; Al108 -1.85 9.32 11.76; O119 -2.93 8.24 12.66; O127 -2.22 10.89 12.63; H140 -3.01 7.45 13.87; H150 -1.45 11.49 12.63; Sb155 -2.39 9.38 15.23; C156 -4.36 6.79 15.44; N157 -3.05 7.31 14.99; C158 -1.96 6.48 15.51; H159 -4.57 7.09 16.46; H160 -5.13 7.14 14.75; H161 -4.33 5.70 15.38; H162 -1.00 6.86 15.16; H163 -2.07 5.46 15.11; H164 -1.98 6.46 16.60; C165 -3.15 9.03 18.25; N166 -2.14 9.29 17.26; C167 -0.80 9.12 17.77; H168 -3.04 9.70 19.12; H169 -3.12 8.00 18.63; H170 -4.15 9.20 17.83; H171 -0.62 8.10 18.16; H172 -0.06 9.31 16.99; H173 -0.60 9.82 18.60; C174 -3.95 11.73 15.85; N175 -4.16 10.41 15.27; C176 -5.50 9.92 15.54; H177 -2.95 12.11 15.59; H178 -4.03 11.74 16.95; H179 -4.69 12.43 15.44; H180 -5.68 9.00 14.99; H181 -6.22 10.67 15.18; H182 -5.71 9.75 16.60", "the path's end": "Al99 -3.60 11.41 11.40; Al105 -2.69 6.83 11.47; Al108 -1.85 9.34 11.75; O119 -2.94 8.25 12.70; O127 -2.21 10.88 12.64; H140 -3.30 6.28 14.06; H150 -1.45 11.49 12.65; Sb155 -2.39 8.65 14.84; C156 -4.54 6.31 15.65; N157 -3.22 6.56 15.06; C158 -2.18 5.76 15.72; H159 -4.62 6.79 16.63; H160 -5.30 6.69 14.98; H161 -4.68 5.23 15.79; H162 -1.22 5.92 15.22; H163 -2.44 4.70 15.66; H164 -2.10 6.05 16.77; C165 -3.04 8.52 18.06; N166 -2.12 8.64 16.96; C167 -0.76 8.46 17.40; H168 -2.80 9.24 18.87; H169 -3.03 7.52 18.53; H170 -4.06 8.73 17.74; H171 -0.58 7.47 17.87; H172 -0.06 8.54 16.55; H173 -0.46 9.21 18.14; C174 -3.71 11.10 15.73; N175 -4.08 9.86 15.05; C176 -5.42 9.46 15.41; H177 -2.71 11.42 15.40; H178 -3.70 11.02 16.82; H179 -4.43 11.88 15.45; H180 -5.74 8.61 14.80; H181 -6.10 10.30 15.21; H182 -5.55 9.20 16.47"}, "notes_on_the_results": {"doubts": ["The products apart lie below the path's end, so the surface or the molecule has rearranged, and the desorption energy is no plain binding energy."]}, "run_times": ["search for the step's paths with the learned potential PET-MAD and D3(BJ) (182 atoms): 6,954 s on 16 vCPUs (AMD EPYC).", "first guesses at the step's saddles with the learned potential PET-MAD and D3(BJ) (182 atoms): 484 s on 16 vCPUs (Intel Xeon).", "searches for saddles and their ends with a learned potential, and not DFT, 3 runs (182 atoms): 45 to 297 s each on one shared H100.", "turning groups about their bonds, with no energies: 4 s on 4 vCPUs (AMD EPYC).", "relaxations with a learned potential, and not DFT, 2 runs (172 to 182 atoms): 43 to 84 s each on one shared H100.", "checks of the proposed structures with the learned potential PET-MAD and D3(BJ), 2 runs (182 atoms): 82 to 476 s each on 8 vCPUs (AMD EPYC).", "r²SCAN+rVV10 relaxation in our DFT code, with the learned potential PET-MAD choosing the steps, 11 runs (154 to 182 atoms): 34 to 216 s each on 16 vCPUs (AMD EPYC, Intel Xeon).", "r²SCAN+rVV10 single point in our DFT code, with a search for lower electronic states, 14 runs (154 to 182 atoms): 51 to 184 s each on 16 vCPUs (AMD EPYC, Intel Xeon).", "r²SCAN+rVV10 relaxation of a molecule in our DFT code, with the learned potential PET-MAD choosing the steps (28 atoms): 65 s on 16 vCPUs (Intel Xeon).", "r²SCAN+rVV10 single point of a molecule in our DFT code, with a search for lower electronic states (28 atoms): 39 s on 16 vCPUs (Intel Xeon).", "r²SCAN+rVV10 search for saddles and their ends in our DFT code, with the learned potential PET-MAD choosing the steps (182 atoms): 2,773 s on 16 vCPUs (AMD EPYC).", "search for the lowest product with the learned potential PET-MAD and D3(BJ) (182 atoms): 820 s on 16 vCPUs (Intel Xeon).", "r²SCAN+rVV10 relaxation of a molecule in our DFT code, with the learned potential PET-MAD choosing the steps, 2 runs (10 atoms): 25 to 64 s each on 8 vCPUs (AMD EPYC, Intel Xeon).", "r²SCAN+rVV10 single point of a molecule in our DFT code, with a search for lower electronic states, 2 runs (10 atoms): 27 to 72 s each on 8 vCPUs (AMD EPYC, Intel Xeon).", "rev-vdW-DF2 single point in our DFT code, with a search for lower electronic states, 2 runs (154 to 172 atoms): 34 to 50 s each on 16 vCPUs (AMD EPYC).", "RPBE single point in our DFT code, with a search for lower electronic states, 2 runs (154 to 172 atoms): 23 to 116 s each on 16 vCPUs (AMD EPYC, Intel Xeon).", "HSE06-D3(BJ) single point in our DFT code, with a search for lower electronic states (172 atoms): 266 s on 16 vCPUs (AMD EPYC).", "ωB97M-V single point in our DFT code, with a search for lower electronic states (172 atoms): 533 s on 16 vCPUs (AMD EPYC).", "rev-vdW-DF2 single point of a molecule in our DFT code, with a search for lower electronic states (28 atoms): 52 s on 16 vCPUs (Intel Xeon).", "RPBE single point of a molecule in our DFT code, with a search for lower electronic states (28 atoms): 14 s on 16 vCPUs (AMD EPYC).", "HSE06-D3(BJ) single point of a molecule in our DFT code, with a search for lower electronic states (28 atoms): 50 s on 16 vCPUs (Intel Xeon).", "ωB97M-V single point of a molecule in our DFT code, with a search for lower electronic states (28 atoms): 244 s on 16 vCPUs (Intel Xeon).", "rev-vdW-DF2 single point of a molecule in our DFT code, with a search for lower electronic states (10 atoms): 22 s on 8 vCPUs (AMD EPYC 9755).", "RPBE single point of a molecule in our DFT code, with a search for lower electronic states (10 atoms): 10 s on 8 vCPUs (AMD EPYC 9755).", "HSE06-D3(BJ) single point of a molecule in our DFT code, with a search for lower electronic states (10 atoms): 38 s on 8 vCPUs (AMD EPYC 9755).", "ωB97M-V single point of a molecule in our DFT code, with a search for lower electronic states (10 atoms): 96 s on 8 vCPUs (AMD EPYC 9755).", "HSE06-D3(BJ) single point in our DFT code, with a search for lower electronic states (154 atoms): 17 s on one H200.", "ωB97M-V single point in our DFT code, with a search for lower electronic states (154 atoms): 31 s on one H200.", "rev-vdW-DF2 single points on 4 structures in our DFT code, with a search for lower electronic states (182 atoms): 206 s on 16 vCPUs (AMD EPYC).", "RPBE single points on 4 structures in our DFT code, with a search for lower electronic states (182 atoms): 324 s on 16 vCPUs (Intel Xeon).", "HSE06-D3(BJ) single points on 4 structures in our DFT code, with a search for lower electronic states (182 atoms): 2,721 s on 16 vCPUs (Intel Xeon).", "ωB97M-V single points on 4 structures in our DFT code, with a search for lower electronic states (182 atoms): 5,072 s on 16 vCPUs (Intel Xeon).", "r²SCAN+rVV10 force constants by finite differences in our DFT code, 6 runs (28 to 182 atoms): 598 to 2,654 s each on 16 vCPUs (AMD EPYC, Intel Xeon).", "r²SCAN+rVV10 force constants by finite differences in our DFT code (10 atoms): 291 s on 8 vCPUs (AMD EPYC 9755)."]}